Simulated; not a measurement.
{"formula": "HoTaO4", "space_group": "C2/c", "property": "point defect", "of": {"defect": "W on Ta's site"}, "method": {"name": "DD-RSH-CAM supercell at one k-point, with the atoms held where r²SCAN left them after a search in PBEsol, and corrected for its size", "program": "VASP 6.6.1, with our DFT code for the band gap and the permittivities, and pydefect 0.10.1 for the correction", "known_error": "Seventeen donors' levels were 0.19 eV from measured ones on average, but the six deeper than 0.1 eV were 0.4 off and the worst 1.7."}, "notes": ["Charges from +1 to −3 were calculated, in a supercell of 60 atoms whose images lie 9.8 Å apart. There, at one mean-value k-point, away from Γ, VASP relaxed 19 defect structures with PBEsol, and then, with r²SCAN, the best at each charge that the defect held. A relaxation stops, often at its first step in the second functional, once it is predicted to gain under 4 meV more in the first or 8 meV in the second, and that gain is counted. One that runs out of steps may have up to 50 meV left. The size correction (after Kumagai and Oba) uses a static permittivity of 13 to 29 by axis.", "Where W has a partly filled d or f shell, its levels are less sure, since its structures and spins come from semilocal functionals, and a hybrid too can misplace such a shell.", "Each charge's spin was chosen at a k-point that splits degenerate levels, and in PBEsol unless another came close there, so a higher one may be the true one. Only the nearest neighbours are listed, so longer bonds may be left out.", "The remaining notes are on the crystal's structure and ground state.", "Ho is calculated as trivalent, with its 4f electrons held in the core, so their moment and levels are left out. Its PAW file is pslibrary's, regenerated with an added f projector that was set by agreement with VASP.", "The gap in r²SCAN is usually too narrow, but the 4f levels that are left out, above all Pr's and Tb's, can really lie inside a wide gap, and make the real one narrower still.", "The ground state's values with spin–orbit coupling are our DFT code's without it, plus the changes that VASP finds in r²SCAN, since our DFT code can't add it with our PAW files that hold 4f electrons in the core."], "caution": "Some of these results are doubtful; see the notes after them.", "values": {"host_band_gap_eV": 6.97, "stable_charges": [1, 0, -1, -3], "transition_levels": [{"charges": "+1/0", "above_valence_band_eV": 4.22, "below_conduction_band_eV": 2.76}, {"charges": "0/-1", "above_valence_band_eV": 5.05, "below_conduction_band_eV": 1.93}, {"charges": "-1/-3", "above_valence_band_eV": 6.44, "below_conduction_band_eV": 0.54}]}, "structure": {"cell": {"a": 6.963, "b": 10.901, "c": 5.048, "beta": 130.83}, "sites": [["Ho", "4e", 0, 0.1312, 0.25], ["Ta", "4e", 0, 0.6026, 0.25], ["O", "8f", 0.1587, 0.2894, 0.6604], ["O", "8f", 0.2442, 0.4687, 0.2133]], "relaxed_in": "r²SCAN", "starting_structure": "a calculated one from the Materials Project"}, "ground_state": {"method": "r²SCAN", "program": "our DFT code", "energy_above_hull_meV_per_atom": 0, "magnetic_order_without_4f_moments": "none"}, "notes_on_the_results": {"notes": ["VASP then ran DD-RSH-CAM on five of the defect's structures and on the perfect cell, with the atoms held. Those are the states that were stable in r²SCAN or might become so, with any other spin that lay lowest in PBEsol but that neither of the two could hold, and the hybrid hasn't tested any other charge. The valence-band top is the perfect cell's highest level, moved by r²SCAN's step from its k-point to the true top, and the gap of 7.0 eV is DD-RSH-CAM's by our DFT code. These values leave out spin–orbit coupling, which narrows the ground state's gap by 0.04 eV. The 4f electrons of Ho are held in the core, so any band edge, level or trapping that they would bring is left out. DD-RSH-CAM's share of exact exchange falls from 100% at short range to 23% at long range, which is the inverse of the crystal's electronic permittivity, and is half way between at 0.3 Å. Where a band edge is made of d levels whose shell isn't full, DD-RSH-CAM's gap can be far too wide: by 1 to 3 eV in the monoxides from MnO to NiO (Liu et al., 2020, J. Phys.: Condens. Matter 32, 015502). In our tests it is 0.7 eV too wide in TiO₂, whose shell is empty, and in LiCoO₂, whose cobalt has no moment, it is 6.5 eV where HSE06 gives 4.2.", "As the Fermi level rises through the gap, the defect's charge goes from +1 to 0, then −1, then −3. (+1/0) lies 4.22 eV above the valence-band top and 2.76 eV below the conduction-band bottom. (0/−1) lies 5.05 eV above the valence-band top and 1.93 eV below the conduction-band bottom. (−1/−3) lies 6.44 eV above the valence-band top and 0.54 eV below the conduction-band bottom. It takes more than one electron at once (negative U), and there the charge −2 lies 0.13 eV higher.", "Counting from the valence-band top, the study from r²SCAN's energies, in HSE06's gap of 5.7 eV, has (+1/0) at 3.87 eV; (0/−1) at 4.60 eV; (−1/−3) at 5.40 eV. That puts (+1/0) 1.84 eV, (0/−1) 1.12 eV and (−1/−3) 0.32 eV below HSE06's conduction-band bottom.", "At a charge of +1, it has 4 O at 1.79 to 1.87 Å, where Ta had 4 O at 1.86 to 1.94 Å. At a charge of 0, with one unpaired electron and 88% of the atoms' spin on one W, it has 4 O at 1.86 to 1.92 Å, where Ta had 4 O at 1.86 to 1.94 Å. At a charge of −1, with two unpaired electrons and 89% of the atoms' spin on one W, it has 6 O at 1.94 to 2.32 Å, where Ta had 6 O at 1.86 to 2.34 Å. At a charge of −3, it has 5 O at 1.92 to 2.25 Å, where Ta had 5 O at 1.86 to 2.34 Å, and lies 0.4 Å off the site.", "At a charge of −2, DD-RSH-CAM leaves a force of 0.9 eV/Å, net of any in the perfect cell, on an atom of a localised state that misses being stable by 0.13 eV, so that state might gain up to some tenths of an eV by relaxing.", "In the study in r²SCAN, the last electron at a charge of −3 is bound hardly more deeply, if at all, than one that traps itself in the perfect crystal, which gains 0.63 eV with its self-interaction avoided. So it may belong or pass to the host, and that charge may not be stable.", "Another form of this crystal is 3 meV per atom lower, so this one may be unstable to a distortion that this supercell can't hold."]}, "run_times": {"this_property": ["Our DFT code, r²SCAN DFPT permittivity and Born charges with their ground state (12 atoms, 75 k-points, 144-point k-mesh for the field's response in a reduced basis, 672-point k-mesh for the sum of the electric susceptibility): 6.8 min on 4 vCPUs (Intel Xeon 6975P-C).", "Our DFT code, RPA@r²SCAN dielectric matrix at one q-point with its ground state (12 atoms, 4 k-points, 1,301 empty bands, 150 eV screening cutoff): 20 s on 16 vCPUs (Intel Xeon).", "Our DFT code, DD-RSH-CAM single point (12 atoms, 45 k-points): 17 s on 16 vCPUs (AMD EPYC).", "Our DFT code, DD-RSH-CAM's screened stand-in single point with band energies (12 atoms, 45 k-points, bands at 4 k-points): 75 s on 16 vCPUs (Intel Xeon).", "Our DFT code, r²SCAN single point (12 atoms, 75 k-points): 6 s on 4 vCPUs (AMD EPYC 9R45).", "Our DFT code, HSE06 single point with band energies (12 atoms, 45 k-points, bands at 4 k-points): 52 s on 16 vCPUs (Intel Xeon).", "Our DFT code, r²SCAN single point with band energies (12 atoms, 147 k-points, bands at 4 k-points): 11 s on 4 vCPUs (Intel Xeon 6975P-C).", "Our DFT code, r²SCAN DFPT Γ-point phonons, permittivity and Born charges with their ground state (12 atoms, 75 k-points, 144-point k-mesh for the field's response in a reduced basis, 672-point k-mesh for the sum of the electric susceptibility): 11 min on 4 vCPUs (Intel Xeon 6975P-C).", "pydefect, finite-size charge corrections, 25 runs: 2 to 3 s each on 4 vCPUs (AMD EPYC), summing to 62 s.", "Its runs, timed or not, include those on the perfect crystal, and the semilocal search for the defect's structures."]}}